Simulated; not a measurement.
{"formula": "Ni4PdCu7", "space_group": "P-1", "property": "altermagnetism and spin splitting", "method": {"name": "r²SCAN", "program": "dft", "known_error": "Its classing of a given order agreed with a second analysis for all 137 antiferromagnets in our tests, so it is as sure as the calculated order and structure."}, "caution": "The crystal's structure or ground state is in some doubt; see the notes after the results.", "values": {"is_altermagnet": false, "largest_spin_moment_within_a_sphere_μB": 0.44}, "structure": {"cell": {"a": 4.348, "b": 5.089, "c": 6.657, "alpha": 100.95, "beta": 108.47, "gamma": 89.94}, "sites": [["Ni", "2i", 0.0005, 0.1714, 0.6606], ["Ni", "2i", 0.497, 0.5871, 0.3363], ["Pd", "1a", 0, 0, 0], ["Cu", "1c", 0, 0.5, 0], ["Cu", "2i", 0.0023, 0.3385, 0.3382], ["Cu", "2i", 0.4913, 0.9156, 0.6618], ["Cu", "2i", 0.4975, 0.2587, 0.9988]], "relaxed_in": "r²SCAN", "starting_structure": "a calculated one from the Alexandria database"}, "ground_state": {"method": "r²SCAN", "program": "dft", "energy_above_hull_meV_per_atom": 64, "magnetic_order": "antiferromagnetic", "kind_of_order_is_decided_in_this_method": false}, "notes_on_the_results": {"notes": ["In the calculated order, spins are parallel out to 4.35 Å, and opposed in half of the Ni2–Ni2 pairs at 4.40 Å and in 1/3 of the Ni1–Ni2 pairs at 4.43 Å. An element's sites are numbered as they come in the structure. The real crystal's pattern can be another.", "It isn't an altermagnet, since a translation takes one spin's atoms to the other's, which makes the two spins' bands the same at every k-point. None of the orders that were searched is one.", "The remaining notes are on the crystal's structure and ground state.", "The magnetic order is undecided, since the lowest states are too close to rank with confidence. DFT often gives a metal weak moments that the real one lacks, so this one's may not be real."]}}